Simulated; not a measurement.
{"formula": "Cu3AsSe2S2", "space_group": "Fmm2", "property": "lattice thermal conductivity", "of": {"temperature_K": 600}, "method": {"name": "the phonons' Boltzmann equation with three-phonon, four-phonon and isotope scattering but none by electrons, and wave-like tunnelling between branches, on forces from r²SCAN", "program": "The DFT code, phono3py 4.13 and FourPhonon 1.3, with our own scripts for the force constants", "known_error": "In our tests near 300 K, some in PBEsol, crystals that were too anharmonic for this method or had imaginary modes came out at 0.3 to 4 times the measured value."}, "notes": ["Se and S are ordered here on sites with like surroundings, over which a real sample may mix them at random. The conductivity is the ordered model's. Scattering by disorder is left out, so the disordered alloy's may be several times lower, above all where it mixes unlike masses.", "In r²SCAN the crystal has no gap, or one of under 0.1 eV. Heat that electrons carry, which is most of a good metal's, is left out, and so is their scattering of phonons. In our test, InAs, InSb and black phosphorus, whose calculated gaps are under 0.1 eV, came within 13% of their measured conductivities. Cu, TiC and θ-TaN came within 15% of the lattice's part in published calculations that have that scattering, but W was 4 times as high. Al was about 2 to 3.5 times as high as published even without it. TiN, HfN, TaC and NbC, which were checked for their high values, were 4 to 9 times as high as published lattice parts.", "An element's sites are numbered in the order in which the structure lists them.", "The supercells' electrons are smeared by 0.2 eV, which weakens any anomaly that comes from the Fermi surface.", "Wavevectors q are in the reciprocal axes of the conventional cell.", "The remaining notes are on the crystal's structure and ground state.", "r²SCAN puts Cu's and Ag's filled d levels too high, so such a compound's gap is typically 0.6 to 1.1 eV too narrow, and can close."], "caution": "Some of these results are doubtful; see the notes after them.", "structure": {"cell": {"a": 7.592, "b": 7.703, "c": 10.787}, "sites": [["Cu", "4a", 0, 0, 0], ["Cu", "8b", 0.25, 0.25, 0.2241], ["As", "4a", 0, 0, 0.4894], ["Se", "8c", 0, 0.245, 0.8598], ["S", "8d", 0.2529, 0, 0.1151]], "relaxed_in": "r²SCAN", "starting_structure": "a calculated one from the Open Quantum Materials Database"}, "values": {"conductivity_W_per_m_K": null}, "ground_state": {"method": "r²SCAN", "program": "dft", "energy_above_hull_meV_per_atom": 28, "magnetic_order": "none"}, "notes_on_the_results": {"notes": ["The conductivity isn't settled, since in displacements as large as thermal motion's at 600 K the cubic forces are 35.4% of the harmonic ones, and we trust force constants of the lattice at rest only up to 30%. The fitted force constants give no imaginary phonon.", "Its phonons' widths are on average 8.2% of their frequencies, where we trust this perturbation theory only up to 8%. Without four-phonon scattering, whose calculated rates are unsure once they are so high, the mean width would be 4.8%. The solution itself came to 1.77 W/(m K), as a mean over directions. That and the figures below may be far off, and count as no values. In our tests, crystals that were too anharmonic mostly came out at 0.4 to 0.9 times their measured conductivities, but CuI at 4 times. The force constants were fitted to the forces in 178 randomly displaced supercells, without the long-range forces of Born charges, which need a gap.", "By direction, the solution came to 1.87 W/(m K) along a, 1.91 along b and 1.54 along c.", "The heat capacity is 2.07 MJ/(m³ K). In displacements as large as classical thermal motion's, the cubic forces are 35% of the harmonic ones. The strongest bonds set that figure, which says little of a loosely held atom. Over all the modes, most of which carry little heat, the phonons' widths are on average 8.2% of their frequencies, and would be 4.8% without four-phonon scattering. Four-phonon collisions make 21% of the scattering of those that carry the heat.", "Half of the heat is carried by phonons below 35 cm⁻¹, and nine tenths below 80, in a spectrum that reaches 317 and whose widest gap runs from 211 to 231. Half is carried by free paths of over 40 nm, in modes that hold 0.31% of the heat capacity. Half is carried by phonons that are faster than 2.2 km/s, and half by those that live longer than 15 ps. These medians follow whichever modes still carry the heat, so more scattering can raise them.", "By frequency, in steps of 10 cm⁻¹ from zero, the shares of the heat are 3, 18, 18, 22, 14, 8, 3, 2, 4 and 2%, with 5% above 100. By branch, counted from the lowest at each wavevector, the first 6 carry 34, 25, 27, 2, 1 and 3%, and the other 18 together 8%.", "These are the 8 modes with the largest shares of the heat on this mesh of 1,260 wavevectors, each with its number of equivalent wavevectors, its frequency, speed and lifetime, and their joint share: branch 3 at q = (0, 0, 1/5), ×2, 27 cm⁻¹, 4.4 km/s, 50 ps, 5.0%; branch 3 at q = (1/9, 1/7, 0), ×4, 35 cm⁻¹, 4.4 km/s, 25 ps, 4.0%; branch 3 at q = (0, 1/7, 0), ×2, 30 cm⁻¹, 4.8 km/s, 30 ps, 3.6%; branch 1 at q = (1/9, 0, 0), ×2, 10 cm⁻¹, 1.9 km/s, 240 ps, 3.4%; branch 1 at q = (1/9, 1/7, 1/5), ×8, 20 cm⁻¹, 2.0 km/s, 51 ps, 3.0%; branch 3 at q = (1/9, 0, 1/5), ×4, 37 cm⁻¹, 4.5 km/s, 16 ps, 2.8%; branch 3 at q = (1/9, 0, 0), ×2, 23 cm⁻¹, 4.6 km/s, 33 ps, 2.7%; branch 2 at q = (0, 1/7, 0), ×2, 17 cm⁻¹, 2.7 km/s, 68 ps, 2.6%. The modes nearest Γ also stand for the longer waves that the mesh misses, so their shares, and those of the lowest frequencies, depend on the mesh. The four-phonon rates are sampled at random, so the lifetime and share of a mode that is scattered mostly that way can be far off.", "It would be 26% higher without four-phonon scattering, the same with one isotope of each element, and the same by relaxation times, which treat every collision as resisting the flow. Tunnelling between modes gives 10% of it, or 0.17 W/(m K), which is left out of the shares of the heat above. Our own correction for the longest sound waves, which phono3py's mesh samples poorly, gives 16% of the conductivity. In grains of 100 nm, whose walls scatter every phonon, it is 1.20 W/(m K), or 68% as much. Of the heat in those grains, tunnelling aside, half is carried below 43 cm⁻¹ and nine tenths below 90, and the lowest three branches carry 79%. With the bulk crystal's tunnelling, the conductivity within such a grain is 1.32 W/(m K) along a, 1.28 along b and 0.99 along c. Tunnelling isn't calculated again for the mean values without four-phonon scattering, with one isotope of each element and in grains, but is held at 0.17 W/(m K).", "By the fitted force constants, the lowest optical mode at Γ is 65 cm⁻¹, with 72% of its kinetic energy on Cu (43% on Cu2 and 29% on Cu1) and 21% on Se; and the lowest mode of the waves that double the cell, at the zone-boundary point q = (0, 0, 1), is 46 cm⁻¹, moving the atoms mostly along a, with 52% of its kinetic energy on Cu (52% on Cu2) and 45% on Se.", "At 600 K its phonons are strongly damped. Heat then also shifts their frequencies, which is left out, and can change the value by a third or more.", "A separate calculation of its harmonic spectrum, by frozen waves, found no imaginary mode at its own wavevectors."]}, "run_times": {"this_property": ["Drawing of randomly displaced supercells: 2 s on 4 vCPUs (AMD EPYC).", "r²SCAN single point, 182 runs: from 15 s (24 atoms, 32 k-points) to 78 s (40 atoms, 72 k-points) on 16 vCPUs, summing to 88 min.", "phono3py and FourPhonon, phonon Boltzmann transport with three-phonon scattering and randomly sampled four-phonon processes, after a fit of force constants to given forces (8 atoms, 1,260 three-phonon q-points): 2.9 min on 16 vCPUs (AMD EPYC).", "Together these used 24 vCPU-hours."]}}